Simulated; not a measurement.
{"molecule": "Co(O2CH)2", "what": "How bis(formato)cobalt ionises, takes up an electron and breaks into ions, in the gas", "formula": "C2H2CoO4", "ligands": {"O2CH": "formato"}, "about": "Each species is calculated as one molecule in vacuum, in its lowest form found. Molecules are chosen to fill series, and some have never been made.", "series": ["The ions of M(O2CH)2, in the gas", "The ions of CoX2, in the gas", "Ions by the loss of O2CH from M(O2CH)2, in the gas", "Ions by the loss of X from CoX2, in the gas"], "method": {"program": "PySCF 2.15.1, with density fitting. Our own code converges most of its orbitals, by direct minimisation, moves the atoms, and does some of its sums in a faster order.", "structures": "Relaxed in ωB97X-D3(BJ) and def2-TZVP (def2-SVP on C and H past 12 atoms), with core potentials beyond Kr, and with diffuse s and p functions for an anion. Differences of its forces gave the harmonic vibrations. Hirshfeld's charges and spins rest on spherical, spin-restricted Hartree–Fock atoms in their ground configurations, with fractional fillings.", "search": "A neutral's shapes, conformers and spins were searched with the learned potential OrbMol-v2, and then with DFT. Each ion was relaxed in its likely spins, first in def2-SVP, from the neutral's structure, from forms that the potential proposed and, with up to 8 atoms, from stretched and bent ones. It's the lowest form that any start reached, even if its bonds changed. Other isomers weren't searched for, and may lie lower.", "energies": "Differences of single points on those structures, with all electrons and scalar relativity (X2C), in x2c-TZVPPall with diffuse s, p and d functions (on H, x2c-TZVPall with a diffuse s). Each electronic state is the lowest found in ωB97X-D3(BJ), and the other methods start from it. Open shells are unrestricted, and so is a singlet where that was found to lower it. The main method is ωB97M-V, whose VV10 term is added after convergence, and B2GP-PLYP is a double hybrid. Each species has the spin that is lowest in ωB97M-V, unless all three other functionals put another lower. PBE0, and r²SCAN more so, tend to spread a hole or an extra electron too widely, which makes such ions too stable. An anion counts only if it holds its electron, in ωB97M-V and at its own structure, since the energy of one that doesn't depends on the basis.", "CCSD(T)": "On BHandHLYP's determinant of the same state, in x2c-QZVPPall with diffuse s to f functions (on H, x2c-TZVPPall with diffuse s and p). The empty orbitals are cut to the natural ones with fillings over about 10⁻⁴, and MP2 adds the rest. The valence is correlated, with the outer core of groups 1 to 12 and the filled d shell of groups 13 and 14. It isn't extrapolated to a complete basis.", "shared_terms": "Every method's value includes the same spin–orbit shift, from two-component X2C with Boettger's screening, in a split-valence basis, with 30% exact and 70% non-collinear Slater exchange, whose spin part is scaled where a transition metal's spin would otherwise change. In tests that scaling itself lowered a state by up to 0.14 eV (2% of an ionisation energy), and which states had it isn't recorded. The shift can also miss much of a degenerate level's lowering, which matters most in small radicals of heavy metals. Adiabatic values and thresholds are for 0 K, with the same unscaled zero-point energies. Vertical ones have none. An affinity is positive where the anion lies below the neutral.", "neutrals_whose_search_was_refined_in_PBE0-D3(BJ)_in_dft": ["O2CH"]}, "checks_against_measurements": ["On 24 measured vertical ionisation energies of transition metals' compounds (d⁰ and d¹⁰ halides and oxides, metallocenes and two carbonyls), ωB97M-V is off by a mean of 0.22 eV (2.3%), which passes the limit of 5% that was set beforehand, as do its trends. It had no case like this one, so this counts as unchecked.", "On 23 measured adiabatic ionisation energies of transition metals' compounds (small oxides, carbonyls, Cp compounds and three monofluorides), ωB97M-V is off by a mean of 0.22 eV (2.9%), which passes the limit of 5% that was set beforehand, as do its trends. It had no case like this one, so this counts as unchecked.", "On 36 measured adiabatic electron affinities of transition metals' compounds (mostly oxides and carbonyls, with only two halides), ωB97M-V is off by a mean of 0.20 eV (9.8%), which passes the limit of 12% that was set beforehand, as do its trends. It had no case like this one, so this counts as unchecked.", "On 14 measured vertical detachment energies (two thirds of them of metal halides' closed-shell anions), ωB97M-V is off by a mean of 0.13 eV (2.7%), but that is too few to judge. It gave no value for 1 more. Its mean signed error is -2.0%, and its largest is 0.22 eV. Its differences between related molecules are 17% off, and 5 of the 5 that are clearly not zero have the right sign. The other methods' mean errors are PBE0-D3(BJ) 11.1% on 14, r²SCAN-D4 15.0% on 14, B2GP-PLYP-D3(BJ) 5.4% on 14, CCSD(T) 1.2% on 14.", "On 16 measured thresholds of dissociative ionisation (of halomethanes, three hydrides and three carbonyls), ωB97M-V is off by a mean of 0.25 eV (2.1%), which passes the limit of 3% that was set beforehand, as do its trends. It had no case like this one, so this counts as unchecked.", "Vertical affinities and the other thresholds have no check of their own."], "check_of_the_search": "120 of these molecules, of up to 25 atoms, were drawn at random and calculated again from other starts, with twice the search. Of 63 main-group ones, 59 kept their ionisation energies and adiabatic affinity within 0.05 eV (about 0.5% of an ionisation energy), and in 1 a value changed by over 0.2 eV or only one search found the ion. Of 57 with a transition metal, 54 kept their ionisation energies and adiabatic affinity within 0.05 eV (about 0.5% of an ionisation energy), and in none a value changed by over 0.2 eV or only one search found the ion.", "check_in_a_second_code": "Psi4 1.11 repeated ωB97M-V's single points for 56 small molecules drawn at random, from its own first guess and with no search for the electronic state. Of 99 adiabatic ionisation energies and affinities, 88 agree within 0.02 eV (about 0.2% of an ionisation energy, or 1% of an affinity), and 9 differ by over 0.1 eV. In 8 of those Psi4's total energies are the higher, as they would be if it stopped in a higher state. The median difference is 0.3 meV. ", "doubts": ["Some of these results are doubtful; see the notes after them."], "ionisation": {"vertical_ionisation_energy": {"eV": {"ωB97M-V": 10.42, "PBE0-D3(BJ)": 10.06, "r²SCAN-D4": 9.56, "B2GP-PLYP-D3(BJ)": 10.57, "CCSD(T)": 10.41}, "agreement": "They agree on its sign, and span 1.01 eV (10% of ωB97M-V's).", "of_which_eV": {"spin–orbit": -0.01}}, "adiabatic_ionisation_energy": {"eV": {"ωB97M-V": 9.64, "PBE0-D3(BJ)": 9.36, "r²SCAN-D4": 8.78, "B2GP-PLYP-D3(BJ)": 9.67, "CCSD(T)": 9.53}, "agreement": "They agree on its sign, and span 0.89 eV (9% of ωB97M-V's).", "of_which_eV": {"zero-point": 0.06, "spin–orbit": 0.0}}, "the_ion's_relaxation_from_the_neutral's_structure_in_ωB97M-V_eV": -0.84, "the_orbital_that_is_emptied_in_ωB97M-V": {"percent_on": {"Co 3d": 90, "Co 4s": 5}, "rms_radius_Å": 0.9, "without_that_electron_it_is_a": "quintet"}}, "attachment": {"vertical_electron_affinity": {"eV": {"ωB97M-V": 0.6, "PBE0-D3(BJ)": 0.56, "r²SCAN-D4": 0.84, "B2GP-PLYP-D3(BJ)": 0.87, "CCSD(T)": 0.63}, "agreement": "They agree on its sign, and span 0.31 eV (52% of ωB97M-V's).", "of_which_eV": {"spin–orbit": 0.0}}, "adiabatic_electron_affinity": {"the_ion_is": "rearranged", "eV": {"ωB97M-V": 1.42, "PBE0-D3(BJ)": 1.4, "r²SCAN-D4": 1.54, "B2GP-PLYP-D3(BJ)": 1.4, "CCSD(T)": 1.34}, "agreement": "They agree on its sign, and span 0.20 eV (14% of ωB97M-V's).", "of_which_eV": {"zero-point": 0.05, "spin–orbit": 0.0}}, "anion's_vertical_detachment_energy": {"the_ion_is": "rearranged", "eV": {"ωB97M-V": 2.7, "PBE0-D3(BJ)": 2.56, "r²SCAN-D4": 2.79, "B2GP-PLYP-D3(BJ)": 2.58, "CCSD(T)": 2.66}, "agreement": "They agree on its sign, and span 0.23 eV (9% of ωB97M-V's).", "of_which_eV": {"spin–orbit": 0.0}}, "the_ion's_relaxation_from_the_neutral's_structure_in_ωB97M-V_eV": -0.77, "the_extra_electron's_orbital_in_the_relaxed_anion_in_ωB97M-V": {"percent_on": {"Co 3d": 62, "Co 4s": 31, "O 2p": 5}, "rms_radius_Å": 1.3, "without_that_electron_it_is_a": "quartet"}, "notes": ["Co(O2CH)2⁻ has 2 stretched or broken Co–O bonds (3.07 Å).", "A spectrum is unlikely to show the adiabatic value, since that form is so unlike the neutral, and a barrier may lie between them.", "In the search's def2-SVP, the lowest form with the neutral's bonds is a singlet 0.8 eV higher, which may not be a minimum."]}, "breaking": {"a_threshold_is": "The least energy that an electron has to bring, for two parts at rest in their lowest forms. An ion can appear later than that, since no barrier or rate of breaking is calculated, and attachment happens only at the molecule's resonances, which aren't calculated either. A negative threshold means that the step gives out energy. To break a bond into neutrals or an ion pair, an electron usually has to excite the molecule first, which can take several eV more than the energy given. Only the breaks that are listed were calculated, and another, such as one within a ligand or the loss of H2 or HX, may need less.", "breaks": [{"parts": [{"species": "Co(O2CH)", "name": "(formato)cobalt", "spins": {"Co(O2CH)": "triplet", "Co(O2CH)⁺": "quartet", "Co(O2CH)⁻": "quartet"}, "in_ωB97M-V_eV": {"adiabatic ionisation energy": 7.66, "adiabatic electron affinity, to Co(O2CH)⁻ (rearranged)": 1.2}, "notes": ["Co(O2CH)⁻ has 1 stretched or broken Co–O bond (3.23 Å).", "In the search's def2-SVP, the lowest form with the neutral's bonds is a quartet 0.1 eV higher, which may not be a minimum."]}, {"species": "O2CH", "name": "the neutral radical of the formato ligand", "spins": {"O2CH": "doublet", "O2CH⁺": "singlet", "O2CH⁻": "singlet"}, "in_ωB97M-V_eV": {"adiabatic ionisation energy, to O2CH⁺ (rearranged)": 7.45, "adiabatic electron affinity": 3.5}, "notes": ["O2CH⁺ has 1 stretched or broken C–H bond (1.91 Å) and 1 new O–H contact at a bonding distance (0.99 Å).", "In the search's def2-SVP, the lowest form with the neutral's bonds is a triplet 4.2 eV higher, which may not be a minimum."]}], "thresholds": [{"bond dissociation energy at 0 K": "Co(O2CH)2 → Co(O2CH) + O2CH", "eV": {"ωB97M-V": 4.85, "PBE0-D3(BJ)": 4.73, "r²SCAN-D4": 4.6, "B2GP-PLYP-D3(BJ)": 5.37, "CCSD(T)": 5.2}, "agreement": "They agree on its sign, and span 0.77 eV (16% of ωB97M-V's).", "of_which_eV": {"zero-point": -0.17, "spin–orbit": -0.05}}, {"dissociative ionisation": "e⁻ + Co(O2CH)2 → Co(O2CH)⁺ + O2CH + 2 e⁻", "eV": {"ωB97M-V": 12.51, "PBE0-D3(BJ)": 12.26, "r²SCAN-D4": 12.22, "B2GP-PLYP-D3(BJ)": 12.63, "CCSD(T)": 12.74}, "agreement": "They agree on its sign, and span 0.52 eV (4% of ωB97M-V's).", "of_which_eV": {"zero-point": -0.15, "spin–orbit": 0.0}, "dissociation_energy_of_Co(O2CH)2⁺_into_these_in_ωB97M-V_eV": 2.87}, {"dissociative ionisation": "e⁻ + Co(O2CH)2 → Co(O2CH) + O2CH⁺ (rearranged) + 2 e⁻", "eV": {"ωB97M-V": 12.3, "PBE0-D3(BJ)": 12.38, "r²SCAN-D4": 12.4, "B2GP-PLYP-D3(BJ)": 12.73, "CCSD(T)": 12.62}, "agreement": "They agree on its sign, and span 0.43 eV (3% of ωB97M-V's).", "of_which_eV": {"zero-point": -0.07, "spin–orbit": -0.05}, "dissociation_energy_of_Co(O2CH)2⁺_into_these_in_ωB97M-V_eV": 2.66}, {"dissociative attachment": "e⁻ + Co(O2CH)2 → Co(O2CH)⁻ (rearranged) + O2CH", "eV": {"ωB97M-V": 3.65, "PBE0-D3(BJ)": 3.42, "r²SCAN-D4": 3.23, "B2GP-PLYP-D3(BJ)": 3.82, "CCSD(T)": 3.88}, "agreement": "They agree on its sign, and span 0.65 eV (18% of ωB97M-V's).", "of_which_eV": {"zero-point": -0.2, "spin–orbit": -0.01}, "dissociation_energy_of_Co(O2CH)2⁻_into_these_in_ωB97M-V_eV": 5.07}, {"dissociative attachment": "e⁻ + Co(O2CH)2 → Co(O2CH) + O2CH⁻", "eV": {"ωB97M-V": 1.35, "PBE0-D3(BJ)": 1.4, "r²SCAN-D4": 1.39, "B2GP-PLYP-D3(BJ)": 1.76, "CCSD(T)": 1.62}, "agreement": "They agree on its sign, and span 0.41 eV (30% of ωB97M-V's).", "of_which_eV": {"zero-point": -0.11, "spin–orbit": -0.05}, "dissociation_energy_of_Co(O2CH)2⁻_into_these_in_ωB97M-V_eV": 2.77}, {"ion pair": "e⁻ + Co(O2CH)2 → Co(O2CH)⁺ + O2CH⁻ + e⁻", "eV": {"ωB97M-V": 9.01, "PBE0-D3(BJ)": 8.93, "r²SCAN-D4": 9.02, "B2GP-PLYP-D3(BJ)": 9.02, "CCSD(T)": 9.17}, "agreement": "They agree on its sign, and span 0.24 eV (3% of ωB97M-V's).", "of_which_eV": {"zero-point": -0.09, "spin–orbit": 0.0}}]}], "notes": ["In ωB97M-V the lowest dissociative ionisation here is e⁻ + Co(O2CH)2 → Co(O2CH) + O2CH⁺ (rearranged) + 2 e⁻, at 12.30 eV. Another is lower in PBE0-D3(BJ), r²SCAN-D4 and B2GP-PLYP-D3(BJ).", "Of the thresholds given, the lowest whose ion keeps its own bonds is e⁻ + Co(O2CH)2 → Co(O2CH)⁺ + O2CH + 2 e⁻, at 12.51 eV.", "In ωB97M-V the lowest dissociative attachment here is e⁻ + Co(O2CH)2 → Co(O2CH) + O2CH⁻, at 1.35 eV. It's the lowest in the other methods too."]}, "structures": [{"species": "Co(O2CH)2", "spin": "quartet", "⟨S²⟩_in_ωB97M-V": 3.76, "spins_relaxed": ["doublet", "quartet"], "electronic_energies_of_other_low_spins_over_this_one_eV": {"doublet": {"ωB97M-V": 0.52, "PBE0-D3(BJ)": 0.6, "r²SCAN-D4": 0.26, "B2GP-PLYP-D3(BJ)": 0.75}}, "starts_relaxed": {"by the learned potential": 66, "by DFT": 2}, "in_ωB97X-D3(BJ)": {"parts": [{"part": "Co", "count": 1, "Hirshfeld_charge_e": 0.55, "Hirshfeld_spin": 2.72}, {"part": "O2CH", "count": 2, "distances_Å": {"Co–O": [2.034, 2.035]}, "Hirshfeld_charge_e": -0.28, "Hirshfeld_spin": 0.14}], "angles_degrees": {"O–Co–O": [65, 135, 136]}, "zero_point_energy_eV": 1.292, "atoms_Å": "Co 0.000 0.000 0.000; O -0.076 0.620 -1.937; C 0.835 -0.219 -2.185; O 1.297 -0.939 -1.254; H 1.225 -0.323 -3.205; O 0.126 0.918 1.811; C -0.857 0.212 2.177; O -1.377 -0.608 1.370; H -1.257 0.312 3.194"}}, {"species": "Co(O2CH)2⁺", "spin": "triplet", "⟨S²⟩_in_ωB97M-V": 2.06, "spins_relaxed": ["singlet", "triplet", "quintet", "septet"], "electronic_energies_of_other_low_spins_over_this_one_eV": {"quintet": {"ωB97M-V": 0.52, "PBE0-D3(BJ)": 0.46, "r²SCAN-D4": 0.58, "B2GP-PLYP-D3(BJ)": 0.66}}, "starts_relaxed": {"by the learned potential": 80, "by DFT": 7}, "in_ωB97X-D3(BJ)": {"parts": [{"part": "Co", "count": 1, "Hirshfeld_charge_e": 0.75, "Hirshfeld_spin": 2.02}, {"part": "O2CH", "count": 2, "distances_Å": {"Co–O": [1.872, 1.872]}, "Hirshfeld_charge_e": 0.13, "Hirshfeld_spin": -0.01}], "angles_degrees": {"O–Co–O": [69, 111, 180]}, "zero_point_energy_eV": 1.347, "atoms_Å": "Co 0.000 0.000 0.000; O -1.765 -0.551 0.295; C -1.317 -1.629 0.808; O -0.043 -1.684 0.816; H -1.958 -2.422 1.200; O 0.043 1.684 -0.817; C 1.317 1.629 -0.810; O 1.765 0.551 -0.295; H 1.958 2.422 -1.201"}}, {"species": "Co(O2CH)2⁻", "spin": "triplet", "⟨S²⟩_in_ωB97M-V": 2.04, "spins_relaxed": ["singlet", "triplet", "quintet"], "starts_relaxed": {"by the learned potential": 44, "by DFT": 6}, "in_ωB97X-D3(BJ)": {"parts": [{"part": "Co", "count": 1, "Hirshfeld_charge_e": 0.13, "Hirshfeld_spin": 1.95}, {"part": "O2CH", "count": 2, "distances_Å": {"Co–O": [1.913, 3.073]}, "Hirshfeld_charge_e": -0.56, "Hirshfeld_spin": 0.03}], "angles_degrees": {"O–Co–O": [47, 133, 180]}, "zero_point_energy_eV": 1.245, "atoms_Å": "Co 0.000 0.000 0.000; O 0.774 1.043 -2.785; C 0.888 -0.168 -2.633; O 0.636 -0.863 -1.584; H 1.253 -0.787 -3.482; O -0.773 -1.046 2.779; C -0.887 0.165 2.631; O -0.636 0.864 1.585; H -1.252 0.782 3.483"}}], "notes_on_the_results": {"doubts": ["In the reference determinant of B2GP-PLYP-D3(BJ), Co(O2CH)2⁺ is a mixture of spins (⟨S²⟩ is 2.16, against 2.00 for a pure triplet), which makes B2GP-PLYP-D3(BJ) less sure.", "In the reference determinant of B2GP-PLYP-D3(BJ), Co(O2CH)2⁻ is a mixture of spins (⟨S²⟩ is 2.36, against 2.00 for a pure triplet), which makes B2GP-PLYP-D3(BJ) less sure.", "In the reference determinant of B2GP-PLYP-D3(BJ), Co(O2CH) is a mixture of spins (⟨S²⟩ is 2.97, against 2.00 for a pure triplet), which makes B2GP-PLYP-D3(BJ) less sure.", "In B2GP-PLYP-D3(BJ), Co(O2CH) slid away from the electronic state that it started in."]}, "run_times": ["search over shapes, conformers and spins, with the learned potential OrbMol-v2, 2 runs (5 to 9 atoms): 24 to 62 s each on 4 vCPUs (AMD EPYC).", "ωB97X-D3(BJ) relaxations of a neutral species, with its vibrations, and its single points in four functionals and with spin–orbit coupling, and its ions at that structure, its Hartree–Fock orbitals and its dipole in small fields, in PySCF (9 atoms): 1,483 s on 8 vCPUs (AMD EPYC).", "CCSD(T) in a quadruple-zeta basis, in PySCF, 6 runs (9 atoms): 1,710 to 4,251 s each on 32 vCPUs (AMD EPYC, Intel Xeon).", "search over the ions' shapes, conformers and spins, with the learned potential OrbMol-v2, 3 runs (4 to 9 atoms): 23 to 83 s each on 4 vCPUs (AMD EPYC).", "ωB97X-D3(BJ) relaxations of a cation, with its vibrations, and its single points in four functionals and with spin–orbit coupling, in PySCF (9 atoms): 1,190 s on 8 vCPUs (AMD EPYC).", "ωB97X-D3(BJ) relaxations of an anion, with its vibrations, and its single points in four functionals and with spin–orbit coupling, in PySCF (9 atoms): 2,104 s on 8 vCPUs (AMD EPYC).", "ωB97X-D3(BJ) relaxations of a neutral species, with its vibrations, and its single points in four functionals and with spin–orbit coupling, and its ions at that structure, its Hartree–Fock orbitals and its dipole in small fields, in PySCF, 2 runs (4 to 5 atoms): 156 to 1,457 s each on 4 vCPUs (AMD EPYC).", "CCSD(T) in a quadruple-zeta basis, in PySCF, 6 runs (5 atoms): 225 to 658 s each on 16 vCPUs (AMD EPYC).", "ωB97X-D3(BJ) relaxations of a cation, with its vibrations, and its single points in four functionals and with spin–orbit coupling, in PySCF, 2 runs (4 to 5 atoms): 100 to 838 s each on 4 vCPUs (AMD EPYC).", "ωB97X-D3(BJ) relaxations of an anion, with its vibrations, and its single points in four functionals and with spin–orbit coupling, in PySCF, 2 runs (4 to 5 atoms): 104 to 1,000 s each on 4 vCPUs (AMD EPYC).", "CCSD(T) in a quadruple-zeta basis, in PySCF, 3 runs (4 atoms): 13 to 82 s each on 4 vCPUs (AMD EPYC)."]}